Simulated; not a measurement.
{"formula": "AuTc(PO4)2", "space_group": "P-1", "property": "refractive index and optical absorption", "method": {"name": "r²SCAN by independent particles, moved to HSE06's gap, without excitons, local fields, phonons or spin–orbit coupling", "program": "dft", "known_error": "We have no test on magnets, and in our tests on 54 other crystals with direct gaps over 1.2 eV, it missed the refractive index measured below the gap by 3% on average."}, "notes": ["Spin–orbit coupling, which is left out, may change the gap and this spectrum.", "The onsets share the error of HSE06's gap. In our one test on a magnet of a 4d or 5d metal HSE06's gap was about 2 eV wider than the measured one, and in 44 magnetic insulators of 3d metals it missed by 0.7 eV on average.", "Coordinates of k are in the reciprocal axes of the conventional cell.", "The remaining notes are on the crystal's structure and ground state.", "r²SCAN can choose the wrong magnetic order, or give one to a crystal that really has none."], "caution": "Some of these results are doubtful; see the notes after them.", "values": {"refractive_index_at_long_wavelengths": 2.12, "electronic_permittivity": 4.49, "refractive_index_at_589_nm": 2.77, "refractive_index_at_589_nm_by_polarisation": {"at 48° from b": 2.07, "at 39° from a": 2.42, "at 30° from c": 3.58}, "birefringence_at_long_wavelengths": 0.404, "birefringence_at_589_nm": 1.506, "abbe_number": null, "onset_of_direct_absorption_at_1_per_μm_eV": 2.14, "onset_above_band_gap_eV": 0.18, "onset_of_direct_absorption_at_10_per_μm_eV": 2.2, "direct_absorption_at_589_nm_per_μm": 0, "efficiency_of_an_ideal_solar_cell_0.5_μm_thick_by_direct_absorption_percent": 17.9}, "structure": {"cell": {"a": 4.725, "b": 5.059, "c": 7.386, "alpha": 79.5, "beta": 86.43, "gamma": 63.82}, "sites": [["Au", "1a", 0, 0, 0], ["Tc", "1b", 0, 0, 0.5], ["P", "2i", 0.3545, 0.3052, 0.715], ["O", "2i", 0.2223, 0.2181, 0.565], ["O", "2i", 0.2246, 0.2598, 0.9048], ["O", "2i", 0.2768, 0.8931, 0.2784], ["O", "2i", 0.2997, 0.6329, 0.6619]], "relaxed_in": "r²SCAN", "starting_structure": "a calculated one from the Alexandria database"}, "ground_state": {"method": "r²SCAN", "program": "dft", "energy_above_hull_meV_per_atom": 62, "magnetic_order": "ferrimagnetic"}, "notes_on_the_results": {"notes": ["Every transition is moved up by 1.32 eV, which makes the least direct gap 2.14 eV, as in HSE06. The band gap in HSE06 is 1.96 eV, and without phonons nothing is absorbed between the two.", "The transition across r²SCAN's least direct gap, at a point near k = (0.44, 0.48, 0.59), is weak: its Kane energy 2|p|²/m is 0.41 eV, as a mean over polarisations. No transition at that point up to 3.0 eV higher has a mean Kane energy of 1 eV. But absorption is strong just above that gap, so the transition across the least direct gap doesn't describe the edge.", "Some polarisation reaches 1 per μm at 2.14 eV, and at 2.28 eV all of them do, a spread of 0.15 eV. The first polarisation lies at 30° from c and the last nearly perpendicular to the ac plane, 87° apart.", "Up to 9 eV, the mean ε₂, smoothed by 0.1 eV, has peaks of 4.1 at 2.4 eV, 1.8 at 3.4 eV and 3.4 at 5.5 eV.", "The mean index doesn't rise from 656 nm to 486, where it is 2.40 and 1.93, so it has no Abbe number.", "Sunlight (AM1.5G) offers 15.5 mA/cm² above the band gap of 1.96 eV, of which a film 500 nm thick on a mirror, with no reflection at its front, absorbs 11.8 by direct transitions. With only the radiative loss of a perfect absorber with that gap, a film's efficiency would be 17.9%. That is as uncertain as the absorption near the edge.", "The shift exceeds the gap that it corrects, so the strength of the absorption near the edge is uncertain. Where that absorption is strong, the index is uncertain too, even at long wavelengths. In a magnet one shift for all transitions is crude, and those within an ion's own shell, which colour many such crystals, are missing. If p, d or f levels of Au form a band edge, spin–orbit coupling mixes them, which can brighten a weak or forbidden transition, though not one that parity forbids, and can shrink the spread between polarisations.", "The remaining notes are on the crystal's structure and ground state.", "The crystal's relaxation began in space group C2/m with 12 atoms in the primitive cell, and didn't keep that symmetry.", "Without a U, the gap in r²SCAN of a compound with moments on an open d shell can be several times too narrow."]}, "run_times": {"this_property": ["HSE06 single point with band energies (12 atoms, 48 k-points, bands at 8 k-points, spin-polarised): 38 s on 16 vCPUs (Intel Xeon).", "r²SCAN single point with independent-particle optics (12 atoms, 280 k-points, 87 bands, k·p interpolation between the k-points, spin-polarised): 53 s on 16 vCPUs (Intel Xeon).", "r²SCAN single point with independent-particle optics (12 atoms, 280 k-points, 1 k-point for the optics, 21 empty bands, spin-polarised): 41 s on 16 vCPUs (Intel Xeon).", "Together these used 35 vCPU-minutes."]}}